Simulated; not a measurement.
{"formula": "Cs2PbCl6", "space_group": "Fm-3m", "property": "Seebeck coefficient against doping and temperature", "of": {"carriers": "electrons"}, "method": {"name": "Boltzmann equation at a constant relaxation time, on r²SCAN's bands with spin–orbit coupling and without rVV10", "program": "The DFT code and BoltzTraP2 26.3.1", "known_error": "In our only tests with gaps over 1 eV in r²SCAN, on three oxides and TiCoSb, whose gaps reach 2.2 eV, it fell short of all 14 measured coefficients, typically by a third."}, "notes": ["BoltzTraP2 interpolated the bands from 45 k-points that symmetry leaves distinct, and misses further points near the edges by about 2 meV.", "Each mass is that of one parabolic band with as many electrons and the same conductivity or Seebeck coefficient.", "While one sign of carrier conducts, the coefficient depends on how the relaxation time changes with energy, and not on its length. The second set of values has scattering in proportion to the density of states, which in doped crystals missed measurements by more, nearly always falling short, and sometimes had the wrong sign.", "The highest power factor is sought among the dopings of 10¹⁷ to 10²¹ per cm³ that give the coefficient the carriers' own sign, and leave the Fermi level within 0.5 eV of the gap.", "Doping only moves the Fermi level in the static crystal's bands, which is crude at 10²¹ per cm³. Phonon drag and polarons are left out, and whether the crystal can be so doped or so heated isn't calculated.", "The remaining notes are on the crystal's structure and ground state.", "The gap of a halide in r²SCAN+rVV10 is typically 25 to 35% too narrow, by our tests."], "caution": "Some of these results are doubtful; see the notes after them.", "structure": {"cell": {"a": 10.363}, "sites": [["Cs", "8c", 0.25, 0.25, 0.25], ["Pb", "4a", 0, 0, 0], ["Cl", "24e", 0.2454, 0, 0]], "relaxed_in": "r²SCAN+rVV10", "starting_structure": "a measured one from the Crystallography Open Database"}, "values": {"net_doping_per_cm3": [1e+18, 1e+19, 1e+20, 1e+21], "seebeck_coefficient_microvolt_per_K": {"300 K": [-400, -210, -69, null], "600 K": [-493, -298, -126, null], "900 K": [-550, -353, -170, -45]}, "seebeck_coefficient_with_scattering_by_density_of_states_microvolt_per_K": {"300 K": [-346, -162, -37, null], "600 K": [-436, -242, -77, null], "900 K": [-488, -292, -111, 15]}, "conductivity_over_relaxation_time_1e18_per_ohm_m_s": {"300 K": [0.055, 0.54, 4.8, null], "600 K": [0.05, 0.5, 4.5, null], "900 K": [0.046, 0.45, 4.2, 24]}, "undoped_seebeck_coefficient_microvolt_per_K": {"900 K": -689}, "undoped_seebeck_coefficient_with_scattering_by_density_of_states_microvolt_per_K": {"900 K": -872}, "undoped_conductivity_over_relaxation_time_1e18_per_ohm_m_s": {"900 K": 0.00055}, "undoped_carriers_of_each_sign_per_cm3": {"900 K": 1.1e+16}, "fermi_level_above_the_conduction_band_bottom_eV": {"300 K": [-0.05, 0.01, 0.15, null], "600 K": [-0.17, -0.04, 0.13, null], "900 K": [-0.31, -0.12, 0.09, 0.49]}, "conductivity_mass_in_electron_masses": {"300 K": [0.51, 0.52, 0.59, null], "600 K": [0.56, 0.57, 0.62, null], "900 K": [0.62, 0.62, 0.67, 1.2]}, "seebeck_mass_in_electron_masses": {"300 K": [0.48, 0.49, 0.51, null], "600 K": [0.5, 0.5, 0.52, null], "900 K": [0.52, 0.52, 0.53, 0.5]}, "highest_power_factor_over_relaxation_time_1e10_W_per_m_K2_s": {"300 K": 2.7, "600 K": 7.3, "900 K": 12}, "doping_at_that_power_factor_per_cm3": {"300 K": 3e+19, "600 K": 8e+19, "900 K": 1e+20}, "seebeck_coefficient_at_that_power_factor_microvolt_per_K": {"300 K": -136, "600 K": -138, "900 K": -149}, "gap_of_these_bands_eV": 1.62}, "ground_state": {"method": "r²SCAN+rVV10", "program": "dft", "energy_above_hull_meV_per_atom": 0, "magnetic_order": "none"}, "notes_on_the_results": {"notes": ["The bands have a gap of 1.62 eV, against a gap of 1.61 eV without spin–orbit coupling.", "Within 0.3 eV of their bottom, the conduction bands have minima at Γ (one valley).", "The undoped values hang on the gap, and the coefficient above all on the assumption that electrons and holes have the same relaxation time. At 900 K they hold only for a perfect crystal, since a real one's defects can outnumber so few carriers. At 900 K the coefficient can be tens of μV/K off, since the sums count no state over 18 kT from the Fermi level. At 300 and 600 K the gap is too wide for the sums to give them.", "A null Seebeck coefficient at one doping is where the Fermi level would lie over 0.5 eV beyond the gap, which wasn't calculated."]}, "run_times": {"this_property": ["r²SCAN single point, 2 runs (9 atoms): 6 s (4×4×4 k-mesh) and 6 s (5×5×5 k-mesh) on 4 vCPUs (AMD EPYC).", "r²SCAN single point with band energies, 2 runs (9 atoms, 4×4×4 k-mesh): 5 s (bands at 2 k-points) and 9 s (bands at 20 k-points) on 4 vCPUs (AMD EPYC).", "r²SCAN+SOC single point with band energies, 2 runs (9 atoms, 4×4×4 k-mesh): 7 s (bands at 10 k-points) and 15 s (bands at 56 k-points) on 16 vCPUs (AMD EPYC).", "r²SCAN+SOC single point with band energies (9 atoms, 4×4×4 k-mesh, bands at 7 k-points): 15 s on 4 vCPUs (AMD EPYC).", "BoltzTraP2, band interpolation and Boltzmann transport (9 atoms, 14 bands, 45 irreducible k-points): 4 s on 4 vCPUs (Intel Xeon).", "BoltzTraP2, band interpolation and search for valleys (9 atoms, 14 bands, 45 irreducible k-points): 3 s on 4 vCPUs (AMD EPYC).", "Together these used 9.1 vCPU-minutes."]}}